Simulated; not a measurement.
{"formula": "AgVTeO5", "space_group": "P2_1/c", "property": "effective masses", "method": {"name": "r²SCAN without spin–orbit coupling or phonons, as the bare bands' conductivity masses, averaged over each edge's carriers at 300 K", "program": "The DFT code and BoltzTraP2 26.3.1"}, "notes": ["A carrier's mass is the harmonic mean over directions.", "The distance to the next band is the least at one k-point, among the states within 0.1 eV of the edge.", "Spin–orbit coupling on its heavy atoms can change the masses markedly.", "Coordinates of k are in the reciprocal axes of the conventional cell.", "The remaining notes are on the crystal's structure and ground state.", "r²SCAN puts Cu's and Ag's filled d levels too high, so such a compound's gap is typically 0.8 to 1.5 eV too narrow, and can close."], "caution": "Some of these results are doubtful; see the notes after them.", "structure": {"cell": {"a": 5.73, "b": 11.64, "c": 6.83, "beta": 102.21}, "sites": [["Ag", "4e", 0.1982, 0.2181, 0.1971], ["V", "4e", 0.3199, 0.6221, 0.5854], ["Te", "4e", 0.2436, 0.5602, 0.101], ["O", "4e", 0.1246, 0.0895, 0.5164], ["O", "4e", 0.1367, 0.7113, 0.6685], ["O", "4e", 0.1601, 0.5503, 0.3593], ["O", "4e", 0.4363, 0.5216, 0.7762], ["O", "4e", 0.4605, 0.1963, 0.9761]], "relaxed_in": "r²SCAN", "starting_structure": "a calculated one from the Materials Project"}, "values": {"electron_mass_mₑ": 4.2, "electron_masses_by_direction_mₑ": {"at 7° from the normal to the ab plane": 2.0, "at 7° from a": 7.9, "along b": 12}, "electron_density_of_states_mass_mₑ": 7.8, "effective_density_of_conduction_states_at_300_K_per_cm3": 5.5e+20, "conduction_bottom_at": "near k = (0.19, 0.05, 0.41)", "distance_to_the_next_conduction_band_eV": 0.0, "hole_mass_mₑ": 3.3, "hole_masses_by_direction_mₑ": {"at 7° from [10−1]": 1.7, "along b": 3.9, "at 3° from [101]": 13}, "hole_density_of_states_mass_mₑ": 3.8, "effective_density_of_valence_states_at_300_K_per_cm3": 1.8e+20, "valence_top_at": "Γ", "distance_to_the_next_valence_band_eV": 0.0}, "ground_state": {"method": "r²SCAN", "program": "dft", "energy_above_hull_meV_per_atom": 0, "magnetic_order": "none"}, "notes_on_the_results": {"on_the_method": {"known_error": "We have no test on bands as narrow as its electrons' and holes', whose masses depend strongly on the functional, and whose real carriers often hop as small polarons."}}, "run_times": {"this_property": ["r²SCAN single point with band energies, 5 runs (32 atoms, 24 k-points): from 18 s (bands at 44 k-points) to 78 s (bands at 276 k-points) on 16 vCPUs (AMD EPYC), summing to 4.1 min.", "r²SCAN single point with band energies (32 atoms, 24 k-points, bands at 1 k-point): 18 s on 4 vCPUs (AMD EPYC).", "BoltzTraP2, band interpolation and Boltzmann transport (32 atoms, 16 bands, 441 irreducible k-points): 6 s on 4 vCPUs (AMD EPYC).", "Together these used 67 vCPU-minutes."]}}